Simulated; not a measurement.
{"formula": "SrCa2RhO5", "space_group": "Immm", "property": "magnetocrystalline anisotropy and orbital moments", "method": {"name": "r²SCAN with spin–orbit coupling, in the projected form, by second variation, and then self-consistently, without the spins' canting", "program": "dft", "known_error": "Our tests hardly cover such a crystal, and so don't give its error. r²SCAN has no unique form for spins that can tilt. On 60 random magnets with small cells, in the DFT code but with older PAW data and coarser k-meshes, the spin–orbit part in its multicollinear form, which we trust less, differed from the projected form's by a median of 21%, and had the other sign for 6."}, "notes": ["In the calculated order, spins are opposed in half of the Rh–Rh pairs at 3.72 Å. The real crystal's pattern can be another.", "With 4d and 5d ions we have set three insulators against measurements, whose sizes are uncertain by a factor of two or three. For SrRu₂O₆ and NaOsO₃ r²SCAN gave the measured easy axis, but a smaller size, by up to about five times, or fifteen with canting left out. For (NH₄)₂ReF₆, with rubidium standing in for its ammonium, it gave about twice the size that a powder's susceptibility suggests, and the other sign.", "The anisotropy is for 0 K, and includes the dipolar energy. We haven't tested the orbital moments against measurements.", "An element's sites are numbered as they come in the structure.", "The remaining notes are on the crystal's structure and ground state.", "r²SCAN can choose the wrong magnetic order, or give one to a crystal that really has none."], "caution": "The crystal's structure or ground state is in some doubt; see the notes after the results.", "structure": {"cell": {"a": 3.717, "b": 5.712, "c": 11.269}, "sites": [["Sr", "2a", 0, 0, 0], ["Ca", "4j", 0.5, 0, 0.2865], ["Rh", "2c", 0.5, 0.5, 0], ["O", "2d", 0.5, 0, 0.5], ["O", "8l", 0, 0.2428, 0.3678]], "relaxed_in": "r²SCAN", "starting_structure": "a calculated one from the Alexandria database"}, "values": {"anisotropy_constant_MJ_per_m3": 0.19, "anisotropy_energy_meV_per_magnetic_atom": 0.14, "hard_axis": "a", "direction_is_clear_of_the_known_error": null, "orbital_moments_μB": {"spins along b": {"Rh": 0.045, "O1": 0.011}, "spins along c": {"Rh": 0.045, "O1": 0.009}}}, "ground_state": {"method": "r²SCAN", "program": "dft", "energy_above_hull_meV_per_atom": 39, "magnetic_order": "antiferromagnetic"}, "notes_on_the_results": {"notes": ["These values may be far off, even in sign, since it is an insulator whose Rh has 3 of one spin's d orbitals, and 1 of the other's, over 80% full. If its 4d or 5d ion has four d electrons, as its orbitals' occupations suggest, spin–orbit coupling may really cancel the moment.", "Spin–orbit coupling is added to the collinear state by second variation, and then self-consistently. In r²SCAN the spin moments within atomic spheres are Rh ±0.41; O1 ±0.29 and 0.00 μB. Without spin–orbit coupling, and on a rough k-mesh, the gap is about 0.4 eV. With the coupling, the narrowest in the self-consistent runs is 0.27 eV.", "The easiest direction comes out as b. Spins along c cost 0.14 meV per magnetic atom more, and along a, the hardest, 5.31. The barrier between the first two is K = 0.19 MJ/m³, to within about 0.02 from the k-points and their smearing. In our tests on insulators semilocal functionals have missed by as much as this K, so which direction is easiest is in some doubt. The order has less symmetry than the crystal, and this is for the domain whose spins are reversed by the shortest step along [1 −1 0] and kept by that along [110].", "In meV per magnetic atom, the energy along c less that along b is made of +0.141 from spin–orbit coupling in second variation, +0.002 from making it self-consistent and +0.000 from the dipolar fields between the atoms (without a sample's shape). Half the change in each element's spin–orbit energy is Sr −0.004, Ca −0.005, Rh +0.241, O +0.012. That splits what two elements cause together equally between them, and would add up to the first part if second order were exact. Here the shares add up to +0.244, which is far from it, so they are at best a rough guide to which element causes the anisotropy.", "Orbital moments are means over a site's atoms, projected on orthogonalised (Löwdin) atomic orbitals, in second variation, and positive where parallel to the atom's spin.", "The dipolar part is summed over the spin density of the run without spin–orbit coupling. It leaves out each atom's field on itself, taking an atom to be all the points that lie nearest to it.", "In its projected form, r²SCAN sees the spin density only along the direction that is being tested, so a tilt of the spins away from that direction has no exchange field. Symmetry lets the spins cant when they lie along some of these directions. The projected form leaves out the energy of that canting, which can exceed the whole anisotropy, and reverse its sign. Second variation in the multicollinear form, which includes canting but can also give an ion a false anisotropy, above all one of spin ½, would make the whole energy along c less that along b −0.013 meV per magnetic atom, in place of +0.143, and c the easiest direction.", "The finest k-mesh has 256 points, with a smearing of 0.05 eV. The directions are compared by their free energies at that smearing. The PAW data and the cutoff, of 594 eV, are the defaults of the DFT code.", "The remaining notes are on the crystal's structure and ground state.", "In its magnetic order, a distortion shifts atoms by up to 0.03 Å, which is averaged out in the structure that is given.", "Without a U, the gap in r²SCAN of a compound with moments on an open d shell can be several times too narrow.", "The ground state leaves out spin–orbit coupling, which is strong on Rh, and can change or remove the moments, and with them the order and any gap."]}, "run_times": {"this_property": ["r²SCAN single point (36 atoms, 32 k-points, spin-polarised): 23 s on 16 vCPUs (Intel Xeon).", "NumPy and SciPy, dipolar sum over the spin density: 23 s on 16 vCPUs (Intel Xeon).", "r²SCAN single point with force-theorem magnetic anisotropy, continued from the converged state, 2 runs (36 atoms, 32 k-points, spin-polarised): 2.0 min and 6.3 min (256-point k-mesh for the non-self-consistent bands) on 16 vCPUs (Intel Xeon).", "r²SCAN+SOC single point, 4 runs (36 atoms, 256 k-points, non-collinear): 4.5 to 8.5 min each on 16 vCPUs (Intel Xeon), summing to 25 min.", "r²SCAN single point with force-theorem magnetic anisotropy (36 atoms, 32 k-points, 256-point k-mesh for the non-self-consistent bands, spin-polarised): 5.0 min on 16 vCPUs (Intel Xeon).", "Together these used 10 vCPU-hours."]}}